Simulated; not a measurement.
{"material": "amorphous Hf₃₆Zr₂₈Y₂₀Sc₁₆ oxide", "nominal_atomic_percent": {"Hf": 12.77, "O": 64.54, "Sc": 5.67, "Y": 7.09, "Zr": 9.93}, "how_its_cells_were_made": "The learned potential PET-MAD-S 1.6 cooled 6 melts of about 101 atoms (starting temperature 3900 to 4500 K) at 86 to 290 K/ps, with its pressure corrected to DFT's, to 45% of their starting temperature, and then to 300 K in a few ps. VASP, in r²SCAN+rVV10 without spin, then relaxed each glass's atoms and volume at 0 K. Springs kept the hot anions from pairing. So fast a quench leaves more disorder than a real glass has, and the composition may really crystallise or unmix.", "cell": "Number 1 of 6. One cell's values scatter about the glass's.", "atoms_in_the_cell": {"Hf": 13, "O": 64, "Sc": 5, "Y": 7, "Zr": 10}, "structure": {"method": "A learned potential's quench, last relaxed in r²SCAN+rVV10 by our DFT code.", "cubic_cell_side_angstrom": 10.869, "positions_angstrom": {"Hf": [[5.45, 0.85, 1.55], [5.55, 8.54, 8.88], [0.15, 3.35, 0.07], [5.94, 1.52, 5.24], [3.56, 4.56, 4.04], [0.13, 4.26, 4.98], [1.87, 8.63, 8.53], [2.99, 2.05, 6.08], [0.15, 5.9, 8.88], [2.97, 9.75, 5.3], [10.45, 8.73, 6.04], [5.08, 7.03, 5.73], [4.01, 8.09, 2.43]], "O": [[7.52, 10.75, 5.65], [7.27, 4.6, 7.95], [9.99, 4.98, 3.27], [5.07, 6.93, 0.78], [9.2, 10.61, 9.16], [8.84, 8.76, 7.39], [9.12, 3.46, 0.87], [2.47, 7.95, 1.12], [7.14, 8.25, 9.99], [9.96, 4.05, 9.03], [5.86, 0.3, 3.57], [5.98, 7.18, 7.54], [5.98, 8.14, 2.84], [6.94, 6.89, 5.03], [3.69, 8.34, 9.57], [1.8, 3.47, 9.87], [9.35, 4.49, 6.16], [1.17, 3.19, 1.76], [1.91, 10.39, 9.49], [3.29, 1.23, 1.83], [3.71, 5.45, 6.05], [4.12, 4.69, 9.86], [1.05, 4.93, 6.86], [4.96, 8.92, 5.25], [0.87, 10.5, 1.9], [6.74, 4.54, 10.78], [4.55, 4.17, 2.36], [2.06, 3.22, 4.61], [1.57, 2.33, 7.4], [1.92, 0.58, 5.05], [7.37, 4.92, 3.12], [4.29, 0.48, 6.01], [1.56, 5.62, 4.15], [1.38, 8.32, 5.03], [2.16, 6.27, 8.92], [9.28, 0.77, 2.65], [9.07, 6.56, 9.01], [9.57, 7.08, 5.21], [8.21, 8.78, 3.08], [4.96, 1.96, 10.77], [3.15, 9.57, 3.38], [7.7, 2.33, 4.52], [4.61, 2.99, 4.89], [3.19, 8.11, 6.85], [4.09, 6.58, 3.86], [6.03, 10.26, 8.23], [6.95, 10.64, 0.73], [9.13, 9.3, 0.64], [6.79, 2.01, 7.04], [0.91, 9.88, 7.18], [10.4, 2.51, 4.23], [10.15, 10.03, 4.54], [0.29, 8.02, 9.7], [7.0, 2.22, 1.83], [4.11, 2.97, 7.61], [7.94, 6.64, 1.27], [7.86, 1.96, 9.21], [10.78, 5.53, 0.11], [0.47, 7.32, 7.31], [9.51, 1.34, 6.86], [4.73, 9.69, 1.14], [10.45, 7.51, 2.54], [10.71, 1.47, 10.5], [2.5, 5.41, 1.26]], "Sc": [[2.7, 4.15, 8.25], [6.64, 9.43, 4.28], [0.72, 5.94, 2.07], [6.08, 5.3, 1.56], [8.53, 5.25, 10.63]], "Y": [[5.78, 3.2, 9.11], [2.61, 10.18, 0.66], [3.3, 3.26, 0.7], [8.11, 6.45, 6.9], [0.44, 0.84, 8.46], [8.62, 1.09, 0.29], [1.38, 1.42, 3.07]], "Zr": [[10.11, 9.52, 2.43], [8.6, 6.65, 3.42], [7.0, 8.65, 1.17], [9.23, 8.64, 9.56], [1.94, 6.62, 5.98], [8.4, 3.23, 2.81], [9.2, 0.93, 4.77], [3.34, 6.45, 10.66], [8.63, 3.25, 7.61], [7.75, 0.27, 7.76]]}}, "density": {"method": "The volume that VASP's r²SCAN+rVV10 gave after the learned potential's quench.", "known_error": "It was 4% from the measured density (root mean square) in 45 oxide glasses and dense films.", "g_per_cm3": 6.6}, "thermal_conductivity": {"method": "Calculated by the harmonic theory of Allen and Feldman, in r²SCAN+rVV10 without spin, by our plane-wave PAW DFT code. That relaxed the cell's atoms again at its volume, to 0.003 eV/Å, and found its force constants by perturbation theory, at 500 eV and Γ. They were interpolated to 4×4×4 wavevectors, with the long-ranged forces of the Born charges. A mode's diffusivity sums its couplings to the others by the heat flux, and we gave that sum's delta function a Gaussian's standard deviation of 1.1 meV, which is four spacings of the lower half of the modes. The modes have Bose–Einstein statistics, and the structure is frozen at every temperature. Anharmonicity, the long free paths of sound waves, any electrons' heat and a film's interfaces are left out.", "known_error": "It usually reads low, and it failed its check on films. For about 55 bulk oxide glasses at room temperature, it gave a median 0.8 of the measured value, and 0.65 to 1.1 for eight in ten. About a quarter of those were measured as diffusivities, which we multiplied by our own heat capacities. For 19 oxide and nitride films the median was 0.8 too, but that range was 0.5 to 1.6, and it predicted the changes between one laboratory's films no better than assuming none. In–Zn and In–Ga–Zn oxides read 0.45 to 0.75, and no oxide of Hf or Zr could be checked. Other temperatures are nearly unchecked, and the cold values can be much lower still, as Si₃N₄'s was at 100 K.", "cautions": ["Some of these results are doubtful; see the notes after them."], "at_300_k_w_per_m_k": 0.878, "along_x_y_and_z_at_300_k_w_per_m_k": [0.855, 0.892, 0.886], "by_temperature_w_per_m_k": {"100 K": 0.444, "150 K": 0.612, "200 K": 0.733, "250 K": 0.818, "300 K": 0.878, "400 K": 0.95, "500 K": 0.99, "600 K": 1.01}, "notes_on_the_results": {"cautions": ["In this cell, some interpolated modes away from Γ are imaginary, and are left out."]}}, "dielectric_response": {"method": "Perturbation theory in r²SCAN+rVV10 by our DFT code, on a shifted 2×2×2 mesh, with the ions' part from the harmonic modes at Γ. One soft mode can dominate that part in a cell.", "known_error": "These weren't themselves checked against measurements. In 356 oxide cells both constants were a median 2% above those of a method in VASP, whose static constant erred by about 25% against measured oxides. That one was 1.6 to 1.8 times too high for five of nine films with much La or Zr, and only 0.4 to 0.6 of the four highest measured constants, those of Nb₂O₅, SrTa₂O₆, LaLuO₃ and a bismuth borate.", "electronic_dielectric_constant": 4.29, "static_dielectric_constant": 21.6, "mean_born_charges_e": {"Hf": 4.85, "O": -2.49, "Sc": 3.77, "Y": 3.91, "Zr": 5.02}}, "notes_on_the_results": {"remarks": ["1 of the 6 melts showed Bragg peaks at first, and ended amorphous only when cooled again, faster."]}, "run_times": ["r²SCAN+rVV10 relaxation, perturbation theory with a field and Allen–Feldman sums in our DFT code (99 atoms): 652 s on 16 vCPUs (AMD EPYC)."]}